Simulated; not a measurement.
{"material": "amorphous Zn₅₄Ge₃₀W₁₆ oxide", "nominal_atomic_percent": {"Ge": 11.45, "O": 61.83, "W": 6.11, "Zn": 20.61}, "how_its_cells_were_made": "The learned potential PET-MAD-S 1.6 cooled 6 melts of about 99 atoms (starting temperature 3000 to 3600 K) at 66 to 79 K/ps, with its pressure corrected to DFT's, to 45% of their starting temperature, and then to 300 K in a few ps. VASP, in r²SCAN+rVV10 without spin, then relaxed each glass's atoms and volume at 0 K. Springs kept the hot anions from pairing. So fast a quench leaves more disorder than a real glass has, and the composition may really crystallise or unmix.", "cell": "Number 1 of 6. One cell's values scatter about the glass's.", "atoms_in_the_cell": {"Ge": 12, "O": 63, "W": 6, "Zn": 21}, "structure": {"method": "A learned potential's quench, last relaxed in r²SCAN+rVV10 by our DFT code.", "cubic_cell_side_angstrom": 11.094, "positions_angstrom": {"Ge": [[4.2, 10.2, 0.06], [8.69, 3.9, 3.99], [8.29, 3.34, 9.76], [7.65, 9.2, 4.34], [5.67, 11.01, 8.43], [8.06, 9.44, 7.22], [9.48, 2.51, 6.6], [9.33, 6.78, 8.11], [6.54, 6.38, 3.99], [11.03, 7.03, 10.89], [5.17, 5.5, 1.5], [7.11, 5.04, 6.51]], "O": [[2.65, 7.89, 7.23], [2.66, 0.47, 6.37], [10.97, 1.61, 6.96], [8.66, 5.46, 7.2], [9.95, 3.75, 5.39], [1.46, 7.74, 10.25], [3.66, 6.11, 0.96], [0.7, 5.73, 0.76], [9.83, 6.31, 9.75], [10.33, 4.33, 3.05], [4.99, 10.08, 1.63], [9.38, 11.06, 1.32], [7.51, 4.94, 9.92], [6.91, 2.28, 9.88], [9.53, 3.17, 10.97], [8.71, 8.44, 5.56], [5.23, 1.16, 4.3], [2.52, 10.57, 0.04], [1.91, 3.15, 10.39], [0.27, 9.3, 2.18], [5.62, 1.17, 7.25], [5.61, 3.95, 0.82], [7.74, 9.03, 0.59], [1.27, 2.79, 4.63], [10.78, 7.34, 7.36], [3.84, 5.59, 9.4], [6.48, 1.37, 1.21], [8.09, 5.62, 3.51], [1.39, 5.14, 5.99], [1.97, 4.91, 3.24], [9.66, 10.22, 7.27], [5.07, 0.34, 10.08], [4.39, 9.87, 7.93], [4.61, 8.59, 10.61], [0.27, 0.49, 10.12], [6.87, 9.92, 5.92], [1.31, 5.18, 8.78], [10.61, 0.37, 3.9], [2.28, 11.09, 3.23], [1.42, 10.07, 8.07], [10.41, 8.87, 10.86], [7.38, 3.8, 5.31], [9.04, 8.63, 3.0], [8.2, 2.64, 2.95], [5.24, 5.49, 3.25], [9.59, 7.04, 1.08], [0.6, 9.25, 5.04], [2.86, 3.2, 7.54], [4.5, 3.15, 9.58], [8.54, 1.29, 5.78], [3.19, 9.46, 5.16], [3.84, 1.76, 0.75], [6.4, 6.44, 5.71], [6.43, 6.59, 0.95], [7.24, 10.35, 8.57], [0.57, 2.13, 1.43], [8.93, 2.99, 8.17], [10.97, 6.39, 4.33], [2.44, 8.03, 2.97], [5.89, 4.44, 7.57], [8.07, 7.96, 8.23], [7.52, 10.73, 3.51], [6.49, 8.08, 3.51]], "W": [[2.67, 4.1, 9.14], [2.84, 9.66, 6.97], [0.73, 4.59, 4.45], [1.49, 9.45, 3.47], [5.42, 2.23, 0.1], [9.34, 9.27, 1.27]], "Zn": [[5.66, 4.91, 9.45], [2.08, 6.38, 2.02], [4.88, 2.81, 7.62], [10.23, 10.98, 5.63], [1.68, 2.09, 6.41], [5.97, 8.46, 1.22], [8.14, 6.26, 0.06], [11.02, 3.96, 1.14], [6.67, 0.91, 5.52], [10.87, 0.19, 8.35], [1.1, 9.71, 10.11], [0.87, 1.51, 3.2], [3.67, 0.32, 4.71], [9.75, 6.56, 2.91], [10.52, 7.79, 5.52], [8.95, 0.95, 3.19], [1.91, 1.35, 0.19], [1.42, 6.5, 7.39], [10.2, 1.38, 0.25], [3.31, 7.2, 10.38], [5.84, 0.35, 2.72]]}}, "density": {"method": "The volume that VASP's r²SCAN+rVV10 gave after the learned potential's quench.", "known_error": "It was 4% from the measured density (root mean square) in 45 oxide glasses and dense films.", "g_per_cm3": 5.3}, "thermal_conductivity": {"method": "Calculated by the harmonic theory of Allen and Feldman, in r²SCAN+rVV10 without spin, by our plane-wave PAW DFT code. That relaxed the cell's atoms again at its volume, to 0.003 eV/Å, and found its force constants by perturbation theory, at 500 eV and Γ. They were interpolated to 4×4×4 wavevectors, with the long-ranged forces of the Born charges. A mode's diffusivity sums its couplings to the others by the heat flux, and we gave that sum's delta function a Gaussian's standard deviation of 0.98 meV, which is four spacings of the lower half of the modes. The modes have Bose–Einstein statistics, and the structure is frozen at every temperature. Anharmonicity, the long free paths of sound waves, any electrons' heat and a film's interfaces are left out.", "known_error": "It usually reads low, and it failed its check on films. For about 55 bulk oxide glasses at room temperature, it gave a median 0.8 of the measured value, and 0.65 to 1.1 for eight in ten. About a quarter of those were measured as diffusivities, which we multiplied by our own heat capacities. For 19 oxide and nitride films the median was 0.8 too, but that range was 0.5 to 1.6, and it predicted the changes between one laboratory's films no better than assuming none. In–Zn and In–Ga–Zn oxides read 0.45 to 0.75, and no oxide of Hf or Zr could be checked. Other temperatures are nearly unchecked, and the cold values can be much lower still, as Si₃N₄'s was at 100 K.", "at_300_k_w_per_m_k": 0.561, "along_x_y_and_z_at_300_k_w_per_m_k": [0.51, 0.61, 0.563], "by_temperature_w_per_m_k": {"100 K": 0.342, "150 K": 0.434, "200 K": 0.492, "250 K": 0.532, "300 K": 0.561, "400 K": 0.597, "500 K": 0.618, "600 K": 0.632}}, "dielectric_response": {"method": "Perturbation theory in r²SCAN+rVV10 by our DFT code, on a shifted 2×2×2 mesh, with the ions' part from the harmonic modes at Γ. One soft mode can dominate that part in a cell.", "known_error": "These weren't themselves checked against measurements. In 356 oxide cells both constants were a median 2% above those of a method in VASP, whose static constant erred by about 25% against measured oxides. That one was 1.6 to 1.8 times too high for five of nine films with much La or Zr, and only 0.4 to 0.6 of the four highest measured constants, those of Nb₂O₅, SrTa₂O₆, LaLuO₃ and a bismuth borate.", "electronic_dielectric_constant": 3.51, "static_dielectric_constant": 11.0, "mean_born_charges_e": {"Ge": 3.49, "O": -1.9, "W": 5.37, "Zn": 2.16}}, "run_times": ["r²SCAN+rVV10 relaxation, perturbation theory with a field and Allen–Feldman sums in our DFT code (102 atoms): 627 s on 16 vCPUs (AMD EPYC)."]}